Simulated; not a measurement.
{"formula": "In4SbSe3", "space_group": "I4/mmm", "property": "optical response and colour of a metal", "method": {"name": "r²SCAN+rVV10", "program": "dft", "known_error": "In our tests on 21 metals, its reflectance near 633 nm missed the measured one by 4 percentage points in the median, but by 19 to 28 in copper, TiN and AuAl₂, and in an earlier test by 38 in VN."}, "notes": ["The spectrum is that of independent particles, without local fields or spin–orbit coupling. The free electrons' damping isn't calculated, but taken as 0.1 eV. The transitions between bands are smeared by 0.1 eV, and their lifetimes, which would smooth peaks and dips, are left out.", "A reflectance is a flat surface's at normal incidence, and the colour is that of its mirror reflection in daylight. They and ε are means over polarisations. The film is free-standing and has that mean ε, and the sunlight is AM1.5G. The sphere is far smaller than the wavelength, and a value for a range is a mean over photon energy. The dip is the lowest clear local minimum from 390 to 750 nm, and its place is only rough.", "The lowest plasmon is taken as the first energy at which ε₁ rises through zero with an ε₂ under 2, or under 5 if that zero is sharp. The strongest peak of energy loss can lie far higher. Over 8 eV ε₁ often grazes zero, so the plasmon can be many eV wide, and another zero could have counted. Its energy hasn't been tested against measurement."], "values": {"unscreened_plasma_energy_of_free_electrons_eV": 5.6, "least_unscreened_plasma_energy_over_polarisations_eV": 5.54, "polarisation_of_plasmon_and_onset": "none, as they are those of the mean ε", "lowest_plasmon_eV": 14.51, "interband_onset_eV": null, "reflectance_percent": {"450 nm": 44, "550 nm": 36, "633 nm": 37, "650 nm": 36}, "permittivity_at_633_nm": {"ε1": 4.0, "ε2": 10}, "dip_in_reflectance": {"wavelength_nm": 690, "reflectance_percent": 35}, "interband_ε2": {"0.5 eV": 33, "0.75 eV": 7.8, "1 eV": 5.3, "1.25 eV": 6.2, "1.5 eV": 7.9, "2 eV": 9.7, "3 eV": 18, "5 eV": 7.7}, "colour_CIELAB": {"L*": 67, "a*": 2, "b*": -8, "C*": 8}, "sunlight_absorbed_by_an_opaque_piece_percent": 46, "daylight_through_a_10_nm_film_percent": 39, "width_of_hyperbolic_range_eV": 0.0, "absorption_of_a_small_sphere_in_water_um2_per_um3": {"400 to 700 nm": 13, "700 to 1350 nm": 12}, "mean_interband_ε2_from_800_to_2500_nm": 9.1}, "structure": {"cell": {"a": 5.901, "c": 11.669}, "sites": [["In", "4c", 0, 0.5, 0], ["In", "4e", 0, 0, 0.2545], ["Sb", "2a", 0, 0, 0], ["Se", "2b", 0, 0, 0.5], ["Se", "4d", 0, 0.5, 0.25]], "relaxed_in": "r²SCAN+rVV10", "starting_structure": "a calculated one from the Alexandria database"}, "ground_state": {"method": "r²SCAN+rVV10", "program": "dft", "energy_above_hull_meV_per_atom": 63, "magnetic_order": "none"}, "notes_on_the_results": {"notes": ["The free electrons' plasma energy is 5.60 eV (5.6 across c and 5.5 along c). The mean ε₁ first rises through zero at 1.65 eV, but with an ε₂ of 8.5 that is too damped to count as a plasmon. The lowest zero that is sharp, or has little loss, is the plasmon at 14.51 eV.", "Up to 8 eV, the mean ε₂ of the transitions between bands has local peaks of 22 at 3.2 eV and 5.1 at 7.4 eV. It is already over 1 at 0.3 eV, the lowest energy that is looked at, so no onset is given. A clear window, in which it stays under 1 just above the plasmon, is looked for only where the plasmon lies under 5 eV.", "At 633 nm, depending on the polarisation, it reflects 38% across c and 33% along c, a contrast of 5 points.", "Between 0.5 and 5 eV, a small sphere of it in water absorbs with its most prominent peak at 1.65 eV, where its cross-section for each volume is 19 μm² per μm³ and ε is −2.6 + 5.9i for the polarisation that absorbs most. By 5 eV that cross-section has risen further, to 70. The sphere's plasmon needs ε₁ near −3.5 and a small ε₂.", "From 1.54 eV to 1.74 eV, ε₁ is negative for one polarisation and positive for another. But to count as hyperbolic it has to be larger in size than ε₂ in both, and no such range is 0.05 eV wide. Within that stretch it comes nearest at 1.70 eV, where ε is 2.0 + 9.7i across c and −1.3 + 5.6i along c."]}, "run_times": {"this_property": ["r²SCAN+rVV10 single point with independent-particle optics (8 atoms, 288 k-points, 57 empty bands): 24 min on 4 vCPUs (AMD EPYC)."]}}